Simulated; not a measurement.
{"formula": "Rb2NpPu2S6", "space_group": "C2/m", "property": "altermagnetism and spin splitting", "method": {"name": "r²SCAN+rVV10", "program": "dft", "known_error": "Its classing of a given order agreed with a second analysis for all 137 antiferromagnets in our tests, so it is as sure as the calculated order and structure."}, "notes": ["The values leave out spin–orbit coupling.", "The remaining notes are on the crystal's structure and ground state.", "A partly filled 5f shell has several states in r²SCAN, and a calculation can end in one that is up to 0.1 eV per atom above the lowest, with another gap and another ranking of the magnetic orders.", "The moments on neptunium and plutonium are the spins alone, without the orbital moment, which opposes the spin and is usually as large or larger. The real moments on neptunium and plutonium, and their order, may be quite different, or they may vanish. With five 5f electrons plutonium's real moment is about 1 μB at most, and with six it is zero, so a larger spin here doesn't mean a larger real moment.", "r²SCAN puts the filled 5f levels of neptunium and plutonium too high and the empty ones too low, so the real gap may be much wider than r²SCAN's.", "r²SCAN+rVV10 can choose the wrong magnetic order, or give one to a crystal that really has none."], "structure": {"cell": {"a": 7.067, "b": 12.298, "c": 8.045, "beta": 107.27}, "sites": [["Rb", "4g", 0, 0.1691, 0], ["Np", "2c", 0, 0, 0.5], ["Pu", "4h", 0, 0.3344, 0.5], ["S", "4i", 0.2601, 0, 0.3105], ["S", "8j", 0.2248, 0.1634, 0.6878]], "relaxed_in": "r²SCAN+rVV10", "starting_structure": "a calculated one from the Alexandria database"}, "values": {"is_altermagnet": false, "largest_spin_moment_within_a_sphere_μB": 4.69}, "ground_state": {"method": "r²SCAN+rVV10", "program": "dft", "energy_above_hull_meV_per_atom": 6, "magnetic_order": "antiferromagnetic"}, "notes_on_the_results": {"notes": ["In the calculated order, spins are parallel out to 7.09 Å, and opposed in all of the Np–Pu pairs at 8.03 Å and in all of the Pu–Pu pairs at 8.04 Å. The real crystal's pattern can be another.", "It isn't an altermagnet, since a translation takes one spin's atoms to the other's, which makes the two spins' bands the same at every k-point. None of the orders that were searched is one."]}}